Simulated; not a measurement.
{"formula": "W2O5", "space_group": "Cmmm", "property": "relaxed structure and formation energy", "method": {"name": "r²SCAN+U (U = 3 eV on W)", "program": "dft", "known_error": "On oxides and halides with a U in our tests, it missed measured formation enthalpies by 0.03 eV per atom and volumes by 1% on average. Its competing phases and elements may have used any of our builds. Put on one zero, their energies agreed within 0.13 meV per atom in nine of ten, but about one magnetic run in fifty ended in another state."}, "notes": ["The values with spin–orbit coupling rest on a further run, with no atom moved and the spins started along c. All the others leave it out.", "The hull is built from a list of measured and predicted phases of these elements, in the same method. Most of those were relaxed by a learned potential and then loosely by DFT, which in a few left the potential's cell as it was.", "The energies of the metals with a U, and of O₂, F₂ and Cl₂, each have a shift that is fitted to measured formation enthalpies.", "The states at the Fermi level are averaged over about 0.1 eV.", "A label such as O1 counts that element's sites, in the structure's order.", "The formation energy is relative to W's fitted energy and O₂'s fitted energy.", "The relaxed crystal is itself among the listed phases, one from the Materials Project.", "The formation energy isn't corrected for spin–orbit coupling.", "The magnetic orders were compared without spin–orbit coupling, which is strong on W, and can change which is lowest.", "r²SCAN+U can choose the wrong magnetic order, or give one to a crystal that really has none.", "A U can give moments to a compound with one d electron that really has none, as it does the metal SrVO₃, and VO₂, whose ions really pair."], "caution": "Some of these results are doubtful; see the notes after them.", "values": {"formation_energy_eV_per_atom": -2.065, "energy_above_hull_meV_per_atom": 59, "band_gap_eV": 0.0, "states_at_fermi_level_per_eV_per_atom": 0.12, "unenhanced_sommerfeld_coefficient_mJ_per_K2_per_mol_of_atoms": 0.27, "density_g_per_cm3": 7.94, "volume_Å3_per_atom": 13.37, "magnetic_order": "ferromagnetic", "kind_of_order_is_decided_in_this_method": false, "net_moment_μB_per_formula_unit": 2.0, "band_gap_with_spin_orbit_eV": 0.0, "states_at_fermi_level_with_spin_orbit_per_eV_per_atom": 0.12, "dimensions_of_bonding": 3, "is_polar": false, "nearest_neighbours_Å": {"W–O": 1.87}, "neighbours": {"W": "6 O at 1.87 to 2.12 Å [WO₆ octahedron, uneven bonds, angles 77 to 103°]", "O1": "2 W at 1.87 Å (180° apart)", "O2": "3 W (2 at 2.00 and 1 at 2.12 Å)", "O3": "2 W at 1.90 Å (178° apart)"}, "shortest_distances_of_other_pairs_Å": {"W–W": 3.22}, "lowest_mixture_of_other_formulas": [{"formula": "W17O47", "space_group": "P2/m", "share_of_atoms": 0.703, "formation_energy_eV_per_atom": -2.182, "structure_is_from": "the Materials Project"}, {"formula": "WO2", "space_group": "P4_2/mnm", "share_of_atoms": 0.297, "formation_energy_eV_per_atom": -1.988, "structure_is_from": "the Materials Project"}], "energy_above_that_mixture_meV_per_atom": 59}, "measured": ["Measured on W2O5 (phase not stated): formation enthalpy -2.093 eV/atom (298 K).", "Measured on W2O5 (phase not stated): formation enthalpy -1402.6 kJ/mol (298 K).", "Measured on W2O5 (phase not stated): formation enthalpy -337.9 kcal/mol (298 K)."], "structure": {"cell": {"a": 3.909, "b": 12.609, "c": 3.798}, "sites": [["W", "4i", 0, 0.1484, 0], ["O", "2a", 0, 0, 0], ["O", "4i", 0, 0.3167, 0], ["O", "4j", 0, 0.1511, 0.5]], "relaxed_in": "r²SCAN+U (U = 3 eV on W)", "before_relaxation": {"source": "a calculated one from the Materials Project", "space_group": "Pmmn", "origin_choice": 2, "cell": {"a": 4.034, "b": 12.913, "c": 3.868}, "sites": [["W", "4e", 0.25, 0.0989, 0.0174], ["O", "2a", 0.25, 0.25, 0.0152], ["O", "4e", 0.25, 0.096, 0.5091], ["O", "4e", 0.25, 0.5669, 0.0063]]}}, "notes_on_the_results": {"notes": ["One compound that might be among its lowest competing phases, W₈O₂₁ (from the Materials Project, space group Pbam, with 116 atoms in its primitive cell), went uncalculated, so the energy above the hull may be too low.", "DFT reaches this structure both by itself and after a learned potential has taken the relaxation's first steps. No distortion of lower symmetry was looked for, except any that an order of spins or orbitals brings, so the crystal may be unstable against one.", "The crystal's relaxation began in space group Pmmn with 14 atoms in the primitive cell, and ended within 0.03 Å of the higher symmetry of space group Cmmm.", "Through its 6 O, W shares edges with 2 W, and corners with 5 W (W–O–W 155 to 180°).", "Another structure of this formula, one from the Materials Project in space group P4/mmm, lies 189 meV per atom above the crystal.", "Not all of this formula's structures in our list were calculated, and another may lie nearer to the crystal in energy than the one that is 189 meV per atom higher.", "The magnetic order is undecided, since the lowest states are too close to rank with confidence.", "Occupations of the d shells' natural orbitals, out of 1 for each spin, with U = 3 eV on W: W, majority 0.69, 0.56, 0.52, 0.37, 0.34 and minority 0.34, 0.31, 0.23, 0.22, 0.17.", "The electrons with a U may settle in several states, and this is the lowest that a search found in this cell.", "A U works against bonds between atoms of Mo or W, and favours moments in their place. In our tests the U stretched the Mo–Mo pairs of four halides 0.6 to 0.7 Å beyond their measured lengths, which r²SCAN alone missed by 0.2 to 0.3. It stretched two other crystals' by 0.2, and left several as they were. In this crystal, atoms of Mo or W have moments, and their polyhedra share edges or faces. Not all such neighbours really bond. But if these do, their moments, their couplings and the gap may be false, and a form with shorter bonds may be more stable. An oxide may also seem much more stable than it is: of 36 with such moments, the U lowered the energy above the hull in 28, and by over 100 meV per atom in 11.", "The crystal comes out as a metal with its U, which suits insulators: a U favours moments, and an order of charges or orbitals that would open a gap can be missed."]}, "run_times": {"relaxation_and_ground_state": ["The learned potential PET-MAD, first guess at the structure, which DFT may not use (14 atoms): 21 s on 4 vCPUs (Intel Xeon).", "r²SCAN+U single point, 6 runs (14 atoms, spin-polarised): from 46 s (50 k-points) to 2.5 min (112 k-points, light settings) on 4 vCPUs (Intel Xeon), summing to 6.9 min.", "r²SCAN+U single point, 2 runs (28 atoms, 56 k-points, spin-polarised, light settings): 41 s to 2.2 min each on 16 vCPUs (Intel Xeon).", "r²SCAN+U search for the lowest filling of the orbitals, 3 runs (14 atoms, spin-polarised, light settings): from 22 s to 5.0 min (both of those: 18 k-points) on 4 vCPUs (Intel Xeon), summing to 8.5 min.", "r²SCAN+U single point, 21 runs (14 atoms): from 13 s (32 k-points, spin-polarised, light settings) to 68 s (112 k-points, spin-polarised, light settings) on 4 vCPUs (Intel Xeon), summing to 9.8 min.", "r²SCAN+U single point, 10 runs (spin-polarised): from 8 s to 23 s (both of those: 28 atoms, 56 k-points, light settings) on 16 vCPUs, summing to 2.4 min.", "r²SCAN+U relaxation, 9 runs (spin-polarised): from 12 s (14 atoms, 100 k-points, 8 steps) to 3.0 min (28 atoms, 120 k-points, 11 steps) on 16 vCPUs, summing to 11 min.", "r²SCAN+U single point with band energies, 2 runs (7 atoms, 972 k-points, spin-polarised): 10 s (bands at 369 k-points) and 11 s (bands at 39 k-points) on 16 vCPUs (AMD EPYC).", "r²SCAN+U single point with density of states (7 atoms, 256 k-points, 2,048-point k-mesh for the density of states, spin-polarised): 9 s on 16 vCPUs (AMD EPYC).", "r²SCAN+U+SOC single point with density of states (7 atoms, 256 k-points, 2,048-point k-mesh for the density of states): 32 s on 16 vCPUs (Intel Xeon).", "Together these used 6.4 vCPU-hours."]}}